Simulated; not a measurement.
{"series": "O, at the vacancy that S7 leaves in a stack of amorphous HfO₂ on monolayer MoS₂, and in stacks of the same bonding, by the sheet's metal", "what_changes": "the sheet's metal", "about": "These values are gathered from the members' own records, and the series may have further members that aren't given here. A pair of members is compared in the methods that have both. The methods disagree on it if two put it in opposite orders, each by more than any stated margin, and it's otherwise too close to tell if one is within that margin. Signs are counted likewise. A percentage is null where the mean size is within the margin. Agreement between methods doesn't show that they're right.", "quantities": [{"quantity": "the binding energy against the free atoms or radicals, in eV, with the Fermi level at mid-gap in the material that each member names", "methods_and_checks": [{"for": ["Mo: a vacancy of S, with monolayer MoS₂"], "about": "Plane-wave PAW DFT, with waves that fade out about a cutoff of 510 eV and end at 561, the one k-point (¼, ¼, ¼) and 0.01 eV of Gaussian smearing. The meta-GGA r²SCAN and the screened hybrid HSE06 each relaxed all the atoms, at a fixed lattice. In this stack r²SCAN has rVV10 and HSE06 has D3(BJ), and the others have no dispersion. In the model that corrects for periodic images, the sheet has its bulk crystal's permittivities over one layer's spacing, and a further 0.6 Å of vacuum, with smoothed edges, parts it from the insulator on each side. That width was fitted to the far atoms' potentials in 58 charged states of such stacks with glasses, and in five with h-BN. The learned potential PET-MAD proposed the forms. Each defect is in its lowest held charge, and a group such as OH is whole unless a note says otherwise. A layer's band edges are calculated apart, in the same functional on a k-mesh, and lined up by the potential at its inner atoms. They are the bulk material's, and lack a thin layer's confinement, though a monolayer's are those of the lone sheet. A crystal's have r²SCAN's shift from spin–orbit coupling, which nothing else has, and a glass's lie in the tails of its bands. Against 10 measured activation energies of H₂'s reaction with dangling bonds and of the H's loss, with zero-point terms, HSE06 was 0.35 eV off on average (16% of their size). That missed our marks, but beat predicting no change between like cases. The others' mean misses were: HISS 0.36 eV (17%), r²SCAN 0.39 eV (18%). At the Si and Ge of a channel, its barriers counted from H₂ in the gas were on average 0.33 eV too low (21%), and its energies to free an H atom 0.48 eV too high (18%). Some of the measured barriers count from H₂ dissolved in the oxide, which could move that first error by 0.1 eV (6%) either way. Those are all in Si, SiGe, SiC or SiO₂, and no other material's, passivant's or step's energy was checked. r²SCAN's anharmonic X–H stretches were on average 2.6% from 12 measured ones, some of them on free surfaces. That failed our check, as it did no better between like cases than predicting no change. Against 10 measured levels of dangling bonds at Si and SiC under SiO₂, HSE06 was 0.58 eV off on average (28% of the gap). That failed our check, as it did no better between like cases than predicting no change. On Si its +1/0 levels were on average 0.31 eV too low (28%), and its 0/−1 levels 0.13 eV too high (12%). On SiC those of a C adatom over a second-layer C, which may not be the measured centre, were 2.01 eV too high (62%). Against 46 measured levels of main-group defects in bulk crystals, placed in the middle of such stacks' channels, HSE06 gave a value for 43, and was 0.13 eV off on average (7% of the gap). That missed our marks, but beat predicting no change between like cases. Against 24 measured levels of transition metals placed likewise, HSE06 was 0.18 eV off on average (13% of the gap). That passed our check. Against 9 measured levels in insulators, which are less surely assigned, HSE06 gave a value for 7, and was 0.54 eV off on average (8% of the insulator's calculated gap), mostly too low. That missed our marks, but beat predicting no change between like cases. Against 36 measured valence offsets at insulators, HSE06 was 0.73 eV off on average (36% of their size), mostly too low. That missed our marks, but beat predicting no change between like cases. HSE06's isotropic hyperfine couplings were a median of 22% from 9 measured ones. That missed our marks, but beat predicting no change between like cases."}, {"for": ["W: a vacancy of S, with monolayer WS₂"], "about": "Plane-wave PAW DFT, with waves that fade out about a cutoff of 510 eV and end at 561, the one k-point (¼, ¼, ¼) and 0.01 eV of Gaussian smearing. The meta-GGA r²SCAN and the screened hybrid HSE06 each relaxed all the atoms, at a fixed lattice. In this stack r²SCAN has rVV10 and HSE06 has D3(BJ), and the others have no dispersion. In the model that corrects for periodic images, the sheet has its bulk crystal's permittivities over one layer's spacing, and a further 0.6 Å of vacuum, with smoothed edges, parts it from the insulator on each side. That width was fitted to the far atoms' potentials in 58 charged states of such stacks with glasses, and in five with h-BN. The learned potential PET-MAD proposed the forms. Each defect is in its lowest held charge, and a group such as OH is whole unless a note says otherwise. A layer's band edges are calculated apart, in the same functional on a k-mesh, and lined up by the potential at its inner atoms. They are the bulk material's, and lack a thin layer's confinement, though a monolayer's are those of the lone sheet. A crystal's have r²SCAN's shift from spin–orbit coupling, which nothing else has, and a glass's lie in the tails of its bands. Against 10 measured activation energies of H₂'s reaction with dangling bonds and of the H's loss, with zero-point terms, HSE06 was 0.35 eV off on average (16% of their size). That missed our marks, but beat predicting no change between like cases. The others' mean misses were: HISS 0.36 eV (17%), r²SCAN 0.39 eV (18%). At the Si and Ge of a channel, its barriers counted from H₂ in the gas were on average 0.33 eV too low (21%), and its energies to free an H atom 0.48 eV too high (18%). Some of the measured barriers count from H₂ dissolved in the oxide, which could move that first error by 0.1 eV (6%) either way. Those are all in Si, SiGe, SiC or SiO₂, and no other material's, passivant's or step's energy was checked. r²SCAN's anharmonic X–H stretches were on average 2.6% from 12 measured ones, some of them on free surfaces. That failed our check, as it did no better between like cases than predicting no change. Against 10 measured levels of dangling bonds at Si and SiC under SiO₂, HSE06 was 0.58 eV off on average (28% of the gap). That failed our check, as it did no better between like cases than predicting no change. On Si its +1/0 levels were on average 0.31 eV too low (28%), and its 0/−1 levels 0.13 eV too high (12%). On SiC those of a C adatom over a second-layer C, which may not be the measured centre, were 2.01 eV too high (62%). Against 46 measured levels of main-group defects in bulk crystals, placed in the middle of such stacks' channels, HSE06 gave a value for 43, and was 0.13 eV off on average (7% of the gap). That missed our marks, but beat predicting no change between like cases. Against 24 measured levels of transition metals placed likewise, HSE06 was 0.18 eV off on average (13% of the gap). That passed our check. Against 9 measured levels in insulators, which are less surely assigned, HSE06 gave a value for 7, and was 0.54 eV off on average (8% of the insulator's calculated gap), mostly too low. That missed our marks, but beat predicting no change between like cases. Against 36 measured valence offsets at insulators, HSE06 was 0.73 eV off on average (36% of their size), mostly too low. That missed our marks, but beat predicting no change between like cases. HSE06's isotropic hyperfine couplings were a median of 22% from 9 measured ones. That missed our marks, but beat predicting no change between like cases."}], "members": [{"member": "Mo: a vacancy of S, with monolayer MoS₂", "note": "Bare: In r²SCAN charge −1 lies 0.12 eV lower, by its relaxation alone, once the defect has moved to a site nearby, which isn't counted here.", "HSE06": 6.86, "HISS": 6.63, "r²SCAN": 7.14}, {"member": "W: a vacancy of S, with monolayer WS₂", "HSE06": 7.17, "HISS": 6.97, "r²SCAN": 7.44}], "agreement": {"margin": 0.05, "all methods": {"on_each_member's_sign": {"agree": 2, "disagree": 0}, "on_each_pair's_order": {"agree": 1, "disagree": 0}}, "HISS against HSE06": {"on_each_member's_sign": {"agree": 2, "disagree": 0}, "on_each_pair's_order": {"agree": 1, "disagree": 0}, "mean_difference": -0.215, "mean_absolute_difference_as_percent_of_the_mean_size": 3.1, "mean_absolute_difference_in_changes_between_members_as_percent_of_their_mean_size": 9.7}, "r²SCAN against HSE06": {"on_each_member's_sign": {"agree": 2, "disagree": 0}, "on_each_pair's_order": {"agree": 1, "disagree": 0}, "mean_difference": 0.275, "mean_absolute_difference_as_percent_of_the_mean_size": 3.9, "mean_absolute_difference_in_changes_between_members_as_percent_of_their_mean_size": 3.2}}}, {"quantity": "the energy that passivation takes up, in eV, with atoms exchanged with their elements and the Fermi level at mid-gap in the material that each member names", "methods_and_checks": [{"for": ["Mo: a vacancy of S, with monolayer MoS₂"], "about": "Plane-wave PAW DFT, with waves that fade out about a cutoff of 510 eV and end at 561, the one k-point (¼, ¼, ¼) and 0.01 eV of Gaussian smearing. The meta-GGA r²SCAN and the screened hybrid HSE06 each relaxed all the atoms, at a fixed lattice. In this stack r²SCAN has rVV10 and HSE06 has D3(BJ), and the others have no dispersion. In the model that corrects for periodic images, the sheet has its bulk crystal's permittivities over one layer's spacing, and a further 0.6 Å of vacuum, with smoothed edges, parts it from the insulator on each side. That width was fitted to the far atoms' potentials in 58 charged states of such stacks with glasses, and in five with h-BN. The learned potential PET-MAD proposed the forms. Each defect is in its lowest held charge, and a group such as OH is whole unless a note says otherwise. A layer's band edges are calculated apart, in the same functional on a k-mesh, and lined up by the potential at its inner atoms. They are the bulk material's, and lack a thin layer's confinement, though a monolayer's are those of the lone sheet. A crystal's have r²SCAN's shift from spin–orbit coupling, which nothing else has, and a glass's lie in the tails of its bands. Against 10 measured activation energies of H₂'s reaction with dangling bonds and of the H's loss, with zero-point terms, HSE06 was 0.35 eV off on average (16% of their size). That missed our marks, but beat predicting no change between like cases. The others' mean misses were: HISS 0.36 eV (17%), r²SCAN 0.39 eV (18%). At the Si and Ge of a channel, its barriers counted from H₂ in the gas were on average 0.33 eV too low (21%), and its energies to free an H atom 0.48 eV too high (18%). Some of the measured barriers count from H₂ dissolved in the oxide, which could move that first error by 0.1 eV (6%) either way. Those are all in Si, SiGe, SiC or SiO₂, and no other material's, passivant's or step's energy was checked. r²SCAN's anharmonic X–H stretches were on average 2.6% from 12 measured ones, some of them on free surfaces. That failed our check, as it did no better between like cases than predicting no change. Against 10 measured levels of dangling bonds at Si and SiC under SiO₂, HSE06 was 0.58 eV off on average (28% of the gap). That failed our check, as it did no better between like cases than predicting no change. On Si its +1/0 levels were on average 0.31 eV too low (28%), and its 0/−1 levels 0.13 eV too high (12%). On SiC those of a C adatom over a second-layer C, which may not be the measured centre, were 2.01 eV too high (62%). Against 46 measured levels of main-group defects in bulk crystals, placed in the middle of such stacks' channels, HSE06 gave a value for 43, and was 0.13 eV off on average (7% of the gap). That missed our marks, but beat predicting no change between like cases. Against 24 measured levels of transition metals placed likewise, HSE06 was 0.18 eV off on average (13% of the gap). That passed our check. Against 9 measured levels in insulators, which are less surely assigned, HSE06 gave a value for 7, and was 0.54 eV off on average (8% of the insulator's calculated gap), mostly too low. That missed our marks, but beat predicting no change between like cases. Against 36 measured valence offsets at insulators, HSE06 was 0.73 eV off on average (36% of their size), mostly too low. That missed our marks, but beat predicting no change between like cases. HSE06's isotropic hyperfine couplings were a median of 22% from 9 measured ones. That missed our marks, but beat predicting no change between like cases."}, {"for": ["W: a vacancy of S, with monolayer WS₂"], "about": "Plane-wave PAW DFT, with waves that fade out about a cutoff of 510 eV and end at 561, the one k-point (¼, ¼, ¼) and 0.01 eV of Gaussian smearing. The meta-GGA r²SCAN and the screened hybrid HSE06 each relaxed all the atoms, at a fixed lattice. In this stack r²SCAN has rVV10 and HSE06 has D3(BJ), and the others have no dispersion. In the model that corrects for periodic images, the sheet has its bulk crystal's permittivities over one layer's spacing, and a further 0.6 Å of vacuum, with smoothed edges, parts it from the insulator on each side. That width was fitted to the far atoms' potentials in 58 charged states of such stacks with glasses, and in five with h-BN. The learned potential PET-MAD proposed the forms. Each defect is in its lowest held charge, and a group such as OH is whole unless a note says otherwise. A layer's band edges are calculated apart, in the same functional on a k-mesh, and lined up by the potential at its inner atoms. They are the bulk material's, and lack a thin layer's confinement, though a monolayer's are those of the lone sheet. A crystal's have r²SCAN's shift from spin–orbit coupling, which nothing else has, and a glass's lie in the tails of its bands. Against 10 measured activation energies of H₂'s reaction with dangling bonds and of the H's loss, with zero-point terms, HSE06 was 0.35 eV off on average (16% of their size). That missed our marks, but beat predicting no change between like cases. The others' mean misses were: HISS 0.36 eV (17%), r²SCAN 0.39 eV (18%). At the Si and Ge of a channel, its barriers counted from H₂ in the gas were on average 0.33 eV too low (21%), and its energies to free an H atom 0.48 eV too high (18%). Some of the measured barriers count from H₂ dissolved in the oxide, which could move that first error by 0.1 eV (6%) either way. Those are all in Si, SiGe, SiC or SiO₂, and no other material's, passivant's or step's energy was checked. r²SCAN's anharmonic X–H stretches were on average 2.6% from 12 measured ones, some of them on free surfaces. That failed our check, as it did no better between like cases than predicting no change. Against 10 measured levels of dangling bonds at Si and SiC under SiO₂, HSE06 was 0.58 eV off on average (28% of the gap). That failed our check, as it did no better between like cases than predicting no change. On Si its +1/0 levels were on average 0.31 eV too low (28%), and its 0/−1 levels 0.13 eV too high (12%). On SiC those of a C adatom over a second-layer C, which may not be the measured centre, were 2.01 eV too high (62%). Against 46 measured levels of main-group defects in bulk crystals, placed in the middle of such stacks' channels, HSE06 gave a value for 43, and was 0.13 eV off on average (7% of the gap). That missed our marks, but beat predicting no change between like cases. Against 24 measured levels of transition metals placed likewise, HSE06 was 0.18 eV off on average (13% of the gap). That passed our check. Against 9 measured levels in insulators, which are less surely assigned, HSE06 gave a value for 7, and was 0.54 eV off on average (8% of the insulator's calculated gap), mostly too low. That missed our marks, but beat predicting no change between like cases. Against 36 measured valence offsets at insulators, HSE06 was 0.73 eV off on average (36% of their size), mostly too low. That missed our marks, but beat predicting no change between like cases. HSE06's isotropic hyperfine couplings were a median of 22% from 9 measured ones. That missed our marks, but beat predicting no change between like cases."}], "members": [{"member": "Mo: a vacancy of S, with monolayer MoS₂", "note": "Bare: In r²SCAN charge −1 lies 0.12 eV lower, by its relaxation alone, once the defect has moved to a site nearby, which isn't counted here.", "HSE06": -4.14, "HISS": -4.1, "r²SCAN": -4.31}, {"member": "W: a vacancy of S, with monolayer WS₂", "HSE06": -4.46, "HISS": -4.44, "r²SCAN": -4.6}], "agreement": {"margin": 0.05, "all methods": {"on_each_member's_sign": {"agree": 2, "disagree": 0}, "on_each_pair's_order": {"agree": 1, "disagree": 0}}, "HISS against HSE06": {"on_each_member's_sign": {"agree": 2, "disagree": 0}, "on_each_pair's_order": {"agree": 1, "disagree": 0}, "mean_difference": 0.03, "mean_absolute_difference_as_percent_of_the_mean_size": 0.7, "mean_absolute_difference_in_changes_between_members_as_percent_of_their_mean_size": 6.3}, "r²SCAN against HSE06": {"on_each_member's_sign": {"agree": 2, "disagree": 0}, "on_each_pair's_order": {"agree": 1, "disagree": 0}, "mean_difference": -0.155, "mean_absolute_difference_as_percent_of_the_mean_size": 3.6, "mean_absolute_difference_in_changes_between_members_as_percent_of_their_mean_size": 9.4}}}]}